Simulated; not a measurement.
{"property": "segregation of a dopant, solute or vacancy to a planar fault", "host": "Ru", "host_structure": "hcp", "fault": "I1 stacking fault on (0 0 0 1)", "guest": "Be on a site of Ru", "series": ["Guests on sites of Ru at the I1 stacking fault on (0 0 0 1) in hcp Ru"], "definition": "A segregation energy is that of the cell with the guest at a site, less that with it at the reference, 10.7 Å from the fault's middle. A negative one means that the fault binds the guest.", "method": "r²SCAN, with plane waves and PAW, in a fixed periodic cell of 132 sites, in which the faults lie 23 Å apart and the guest 9.4 Å from its images. The learned potential PET-MAD, which knows no charge, relaxed 15 starts, with the guest or its neighbours pushed off each site. r²SCAN relaxed every atom, from each ideal site, keeping each start's symmetry. The plane waves faded out smoothly about a cutoff of 450 eV, with Gaussian smearing of 0.2 eV, and energies are taken to zero width. It was relaxed on 4×4×1 k-points, and its energy is on 7×7×2. The DFT code's search for lower electronic states ran on each final structure, on the coarser mesh, and included magnetic ones. PBEsol and RPBE repeated the main sites as single points on r²SCAN's structures, at 360 and 360 eV. The structures were scaled by 0.996 for PBEsol and 1.011 for RPBE, which brings the pure host to that functional's own volume. There is no spin–orbit coupling, and no vibration or temperature. Neighbours are listed out to 3.22 Å, or to 1.22 times the nearest one's distance if that is more.", "known_errors": "No segregation energy has been checked directly. The changes that they imply in an intrinsic fault's energy missed their check against four measured alloys of Cu and Ag, with 5 to 10% of solute: all fell, as measured, but the median error was 75% (8 mJ/m²), and the three of Cu fell too far. Wider or longer cells, or denser k-meshes, moved the energies of ten substitutional solutes in nonmagnetic elemental metals by 0.005 eV (5%) on average, and at most by 0.02. Larger cells weren't tried in compounds. A search with three times the starts and no symmetry changed one of 13 cases drawn at random, none of them an interstitial, by over 0.01 eV. That was Ni in TiN, by 0.06, which can leave its site in several directions. A metal's expansion is an estimate, corrected by the finer mesh's stress and a guessed stiffness, and can differ by 0.05 Å from its relaxed structure's.", "doubts": ["Some of these results are doubtful; see the notes after them."], "segregation_energy_on_the_site_nearest_the_fault's_middle_eV": {"r2SCAN": -0.129, "PBEsol": -0.129, "RPBE": -0.118}, "agreement": "The methods agree on the sign. They span 0.011, or 9% of their mean size.", "lowest_site_near_the_fault": {"height_ang": -2.17, "segregation_energy_eV": {"r2SCAN": -0.164, "PBEsol": -0.162, "RPBE": -0.149}}, "sites": [{"height_ang": 0.0, "segregation_energy_eV": {"r2SCAN": -0.129, "PBEsol": -0.129, "RPBE": -0.118}, "r2SCAN": {"without_the_guest": {"stacking": "cubic", "neighbours_ang": "6 Ru at 2.673, 6 Ru at 2.704", "bader_charge_e": -0.01}, "neighbours_ang": "4 Ru at 2.642, 2 Ru at 2.647, 6 Ru at 2.728", "move_off_the_site_ang": 0.0, "bader_charge_e": 1.36, "segregation_on_the_coarser_mesh_eV": -0.122}}, {"height_ang": -2.17, "segregation_energy_eV": {"r2SCAN": -0.164, "PBEsol": -0.162, "RPBE": -0.149}, "r2SCAN": {"without_the_guest": {"stacking": "hexagonal", "neighbours_ang": "3 Ru at 2.622, 3 Ru at 2.673, 6 Ru at 2.704", "bader_charge_e": 0.0}, "neighbours_ang": "3 Ru at 2.642, 3 Ru at 2.663, 6 Ru at 2.690", "move_off_the_site_ang": 0.04, "bader_charge_e": 1.37, "segregation_on_the_coarser_mesh_eV": -0.164}}, {"height_ang": -4.28, "segregation_energy_eV": {"r2SCAN": 0.06}, "r2SCAN": {"without_the_guest": {"stacking": "hexagonal", "neighbours_ang": "3 Ru at 2.622, 3 Ru at 2.643, 6 Ru at 2.704", "bader_charge_e": 0.01}, "neighbours_ang": "6 Ru at 2.617, 6 Ru at 2.689", "move_off_the_site_ang": 0.02, "bader_charge_e": 1.44, "segregation_on_the_coarser_mesh_eV": 0.04}}, {"height_ang": -8.55, "segregation_energy_eV": {"r2SCAN": -0.04}, "r2SCAN": {"without_the_guest": {"stacking": "hexagonal", "neighbours_ang": "3 Ru at 2.641, 3 Ru at 2.649, 6 Ru at 2.704", "bader_charge_e": 0.0}, "neighbours_ang": "1 Ru at 2.627, 5 Ru at 2.632, 6 Ru at 2.694", "move_off_the_site_ang": 0.01, "bader_charge_e": 1.41, "segregation_on_the_coarser_mesh_eV": -0.066}}, {"height_ang": -10.68, "role": "the reference", "stands_at_eV": 0.0, "r2SCAN": {"without_the_guest": {"stacking": "hexagonal", "neighbours_ang": "6 Ru at 2.640, 6 Ru at 2.704", "bader_charge_e": 0.0}, "neighbours_ang": "1 Ru at 2.616, 2 Ru at 2.624, 2 Ru at 2.631, 1 Ru at 2.636, 6 Ru at 2.692", "move_off_the_site_ang": 0.01, "bader_charge_e": 1.42}}], "change_in_the_fault's_energy_for_each_percent_of_those_sites_mJ_per_m2": {"about": "It's an estimate for dilute guests spread at random, with no segregation. One part sums the energies on the 5 atomic planes of Ru nearest the fault, and is uncertain by about 5.1, from the reference alone. The other is from the fault's own stress, as each per cent changes the lattice by −0.072%, taken as alike along all axes.", "r2SCAN": -9.6, "its_parts": {"from_the_sites": -8.5, "from_the_lattice": -1.0}}, "relaxation_volume_at_the_reference_from_the_cell's_pressure_r2SCAN_ang3": -2.9, "clean_fault_r2SCAN": {"energy_mJ_per_m2": 353, "expansion_along_the_normal_ang": 0.04, "volume_for_each_site_ang3": 13.52}, "perfect_crystal_r2SCAN": {"space_group": "P6_3/mmc (194)", "unstrained_cell_to_which_the_indices_refer": {"a_ang": 2.704, "b_ang": 2.704, "c_ang": 4.263, "alpha": 90.0, "beta": 90.0, "gamma": 120.0}, "bulk_modulus_at_fixed_shape_and_sites_GPa": 338}, "structures_r2SCAN": {"about": "The atoms are those nearest the guest, in Å from it, with z along the fault's normal.", "cell_ang": [[8.113, -4.684, 0.0], [0.0, 9.368, 0.0], [-1.352, 0.781, 23.483]], "at_a_height_of_0.0_ang": ["Be 0.000 0.000 0.000", "Ru 0.005 1.537 -2.148", "Ru 1.329 0.773 2.148", "Ru -1.329 -0.773 -2.148", "Ru -0.005 -1.537 2.148", "Ru -1.336 0.771 2.151", "Ru 1.336 -0.771 -2.151", "Ru 2.727 0.002 0.002", "Ru 1.362 -2.362 0.002", "Ru -2.727 -0.002 -0.002", "Ru -1.362 2.362 -0.002", "Ru 1.365 2.365 0.000", "Ru -1.365 -2.365 0.000", "Ru 2.695 -1.556 2.160", "Ru -2.695 1.556 -2.160", "Ru -0.004 3.120 2.161", "Ru 2.704 1.557 -2.161", "Ru -2.704 -1.557 2.161", "Ru 0.004 -3.120 -2.161", "Ru 0.007 -0.004 -4.263", "Ru -0.007 0.004 4.263", "Ru 1.346 -3.901 2.172", "Ru -1.346 3.901 -2.172", "Ru 2.711 -3.125 -2.170", "Ru 4.062 -0.785 -2.170", "Ru -4.062 0.785 2.170", "Ru -2.711 3.125 2.170", "Ru -4.056 -2.342 0.000", "Ru 0.000 4.684 0.000", "Ru -4.056 2.342 0.000"], "at_the_reference": ["Be 0.000 0.000 0.000", "Ru -1.326 0.766 2.121", "Ru 1.337 0.768 2.123", "Ru 0.003 -1.542 2.123", "Ru 1.326 0.773 -2.137", "Ru -0.007 -1.535 -2.137", "Ru -1.336 0.771 -2.138", "Ru 2.690 -0.007 -0.007", "Ru 1.351 -2.326 -0.007", "Ru 1.337 2.336 -0.007", "Ru -1.355 -2.326 -0.007", "Ru -2.693 -0.008 -0.009", "Ru -1.340 2.337 -0.009", "Ru -2.697 -1.563 2.115", "Ru 0.005 3.117 2.115", "Ru 2.696 -1.556 -2.128", "Ru 2.708 -1.563 2.115", "Ru -2.706 -1.558 -2.129", "Ru -0.004 3.122 -2.129", "Ru 0.004 -0.002 4.240", "Ru -0.009 0.005 -4.247", "Ru -4.051 0.779 2.117", "Ru -2.700 3.119 2.117", "Ru 4.051 0.784 -2.132", "Ru 1.347 -3.901 -2.132", "Ru 1.357 -3.907 2.118", "Ru -2.712 3.126 -2.132", "Ru 4.054 2.342 -0.008", "Ru -0.001 -4.681 -0.008", "Ru -4.055 2.341 -0.007"]}, "notes_on_the_results": {"doubts": ["The two farthest sites differ by 0.040 eV, or 24% of the largest energy near the fault, so the reference is that uncertain."]}, "run_times": ["r²SCAN relaxation of the perfect crystal, in the DFT code (2 atoms): 19 s on 8 vCPUs (AMD EPYC).", "r²SCAN relaxation of a fault, with single points of it and of the perfect crystal, in the DFT code (11 atoms): 214 s on 16 vCPUs (AMD EPYC).", "a search of a guest's sites and forms on the learned potential PET-MAD (132 atoms): 59 s on 16 vCPUs (AMD EPYC).", "r²SCAN runs of the wide cell without a guest, in the DFT code, 2 runs (132 atoms): 194 to 324 s each on 16 vCPUs (AMD EPYC).", "r²SCAN relaxation and single point of a guest at one site, in the DFT code, 5 runs (132 atoms): 2,257 to 2,853 s each on 16 vCPUs (AMD EPYC).", "PBEsol search for the perfect crystal's volume, in the DFT code (2 atoms): 7 s on 8 vCPUs (AMD EPYC).", "PBEsol single points on r²SCAN's structures, in the DFT code, 3 runs (132 atoms): 623 to 911 s each on 16 vCPUs (AMD EPYC).", "RPBE search for the perfect crystal's volume, in the DFT code (2 atoms): 9 s on 8 vCPUs (AMD EPYC).", "RPBE single points on r²SCAN's structures, in the DFT code, 3 runs (132 atoms): 461 to 976 s each on 16 vCPUs (AMD EPYC)."]}